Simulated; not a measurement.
{"formula": "Sr2DyBiO6", "space_group": "R-3", "property": "refractive index and optical absorption", "method": {"name": "r²SCAN by independent particles, moved to HSE06's gap, without excitons, local fields, phonons or spin–orbit coupling", "program": "our DFT code", "known_error": "We have no test with 4f electrons held in the core, and in our tests on 54 other crystals with direct gaps over 1.2 eV, it missed the refractive index measured below the gap by 3% on average."}, "notes": ["If p, d or f levels of Bi form a band edge, spin–orbit coupling mixes them, which can brighten a weak or forbidden transition, though not one that parity forbids. The 4f electrons of Dy are held in the core, so every transition from or to them is missing, and the real crystal can absorb light below these onsets.", "The onsets share the error of HSE06's gap. In our tests on six semiconductors with 4f electrons in the core, HSE06's gap was narrower than the measured one, mostly an edge of absorption, by 0.35 eV on average and by up to 0.6.", "Coordinates of k are in the reciprocal axes of the conventional cell.", "The remaining notes are on the crystal's structure and ground state.", "Dy is calculated as trivalent, with its 4f electrons held in the core, so their moment and levels are left out. Its PAW file is pslibrary's, regenerated with an added f projector that was set by agreement with VASP.", "The gap in r²SCAN is usually too narrow, but the 4f levels that are left out, above all Pr's and Tb's, can really lie inside a wide gap, and make the real one narrower still.", "The ground state's values with spin–orbit coupling are our DFT code's without it, plus the changes that VASP finds in r²SCAN, since our DFT code can't add it with our PAW files that hold 4f electrons in the core."], "caution": "The crystal's structure or ground state is in some doubt; see the notes after the results.", "values": {"refractive_index_at_long_wavelengths": 1.98, "electronic_permittivity": 3.91, "refractive_index_at_589_nm": 2.03, "refractive_index_at_589_nm_by_polarisation": {"across c": 2.04, "along c": 2.01}, "birefringence_at_long_wavelengths": 0.027, "birefringence_at_589_nm": 0.027, "abbe_number": 25, "onset_of_direct_absorption_at_1_per_μm_eV": 4.22, "onset_above_band_gap_eV": 0.34, "onset_of_direct_absorption_at_10_per_μm_eV": 4.48, "direct_absorption_at_589_nm_per_μm": 0, "efficiency_of_an_ideal_solar_cell_0.5_μm_thick_by_direct_absorption_percent": 0.0}, "structure": {"cell": {"a": 5.992, "c": 14.423}, "sites": [["Sr", "6c", 0, 0, 0.2564], ["Dy", "3a", 0, 0, 0], ["Bi", "3b", 0, 0, 0.5], ["O", "18f", 0.0161, 0.4261, 0.25]], "relaxed_in": "r²SCAN", "starting_structure": "a calculated one from the Open Quantum Materials Database"}, "ground_state": {"method": "r²SCAN", "program": "our DFT code", "energy_above_hull_meV_per_atom": 16, "magnetic_order_without_4f_moments": "none"}, "notes_on_the_results": {"notes": ["Every transition is moved up by 1.05 eV, which makes the least direct gap 4.03 eV, as in HSE06. The band gap in HSE06 is 3.88 eV, and without phonons nothing is absorbed between the two.", "The transition across r²SCAN's least direct gap, at the zone-boundary point k = (0, 0.5, 1), is forbidden or nearly so: its Kane energy 2|p|²/m is under 0.01 eV. The first transition at that point whose mean Kane energy is 1 eV or more lies 2.85 eV higher.", "The polarisations' onsets lie close together: their spread, from where one reaches 1 per μm to where all do, is 0.03 eV.", "Up to 11 eV, the mean ε₂, smoothed by 0.1 eV, has peaks of 4.6 at 4.9 eV and 6.5 at 8.4 eV.", "The remaining notes are on the crystal's structure and ground state.", "The crystal lies 16 meV per atom above another structure of this formula, one from the Materials Project in space group P2_1/c."]}, "run_times": {"this_property": ["Our DFT code, HSE06 single point with band energies (10 atoms, 4×4×4 k-mesh, bands at 1 k-point): 24 s on 16 vCPUs (Intel Xeon).", "Our DFT code, r²SCAN single point with independent-particle optics (10 atoms, 5×5×5 k-mesh, 88 bands, k·p interpolation between the k-points): 31 s on 4 vCPUs (Intel Xeon).", "Our DFT code, r²SCAN single point with independent-particle optics (10 atoms, 5×5×5 k-mesh, 1 k-point for the optics, 32 empty bands): 14 s on 4 vCPUs (Intel Xeon).", "Together these used 9.4 vCPU-minutes."]}}